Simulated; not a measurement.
{"series": "The ions of RuMe₂₋ₙFₙ, in the gas", "what_changes": "the number of Me ligands that F replaces, n", "about": "These values are gathered from the members' own records, and the series may have further members that aren't given here. A pair of members is compared in the methods that have both. The methods disagree on it if two put it in opposite orders, each by more than any stated margin, and it's otherwise too close to tell if one is within that margin. Signs are counted likewise. A percentage is null where the mean size is within the margin. Agreement between methods doesn't show that they're right.", "quantities": [{"quantity": "the vertical ionisation energy, in eV", "methods_and_checks": ["Single points in PySCF, in a triple-zeta basis with diffuse functions (quadruple zeta for CCSD(T)), on ωB97X-D3(BJ) structures, with a shared spin–orbit shift and, unless the value is vertical, zero-point energy. A member may never have been made. The check that follows covers only the members that are marked as within it. On 24 measured vertical ionisation energies of transition metals' compounds (d⁰ and d¹⁰ halides and oxides, metallocenes and two carbonyls), ωB97M-V is off by a mean of 0.22 eV (2.3%), which passes the limit of 5% that was set beforehand, as do its trends."], "members": [{"member": "RuMe2", "note": "In r²SCAN-D4, RuMe2⁺ at the neutral's structure slid away from the electronic state that it started in.", "ωB97M-V": 7.49, "PBE0-D3(BJ)": 7.39, "r²SCAN-D4": 7.32, "B2GP-PLYP-D3(BJ)": 7.45, "CCSD(T)": 7.43}, {"member": "RuMeF", "note": "In the reference determinant of CCSD(T), RuMeF⁺ at the neutral's structure is a mixture of spins (⟨S²⟩ is 4.14, against 3.75 for a pure quartet), which makes CCSD(T) and B2GP-PLYP-D3(BJ) less sure.", "ωB97M-V": 9.25, "PBE0-D3(BJ)": 9.29, "r²SCAN-D4": 9.18, "B2GP-PLYP-D3(BJ)": 9.47, "CCSD(T)": 9.48}, {"member": "RuF2", "ωB97M-V": 10.5, "PBE0-D3(BJ)": 10.53, "r²SCAN-D4": 10.35, "B2GP-PLYP-D3(BJ)": 10.59, "CCSD(T)": 10.67}], "agreement": {"margin": 0.05, "all methods": {"on_each_member's_sign": {"agree": 3, "disagree": 0}, "on_each_pair's_order": {"agree": 3, "disagree": 0}}, "PBE0-D3(BJ) against ωB97M-V": {"on_each_member's_sign": {"agree": 3, "disagree": 0}, "on_each_pair's_order": {"agree": 3, "disagree": 0}, "mean_difference": -0.01, "mean_absolute_difference_as_percent_of_the_mean_size": 0.6, "mean_absolute_difference_in_changes_between_members_as_percent_of_their_mean_size": 4.7}, "r²SCAN-D4 against ωB97M-V": {"on_each_member's_sign": {"agree": 3, "disagree": 0}, "on_each_pair's_order": {"agree": 3, "disagree": 0}, "mean_difference": -0.13, "mean_absolute_difference_as_percent_of_the_mean_size": 1.4, "mean_absolute_difference_in_changes_between_members_as_percent_of_their_mean_size": 3.3}, "B2GP-PLYP-D3(BJ) against ωB97M-V": {"on_each_member's_sign": {"agree": 3, "disagree": 0}, "on_each_pair's_order": {"agree": 3, "disagree": 0}, "mean_difference": 0.09, "mean_absolute_difference_as_percent_of_the_mean_size": 1.3, "mean_absolute_difference_in_changes_between_members_as_percent_of_their_mean_size": 8.6}, "CCSD(T) against ωB97M-V": {"on_each_member's_sign": {"agree": 3, "disagree": 0}, "on_each_pair's_order": {"agree": 3, "disagree": 0}, "mean_difference": 0.113, "mean_absolute_difference_as_percent_of_the_mean_size": 1.7, "mean_absolute_difference_in_changes_between_members_as_percent_of_their_mean_size": 9.6}}}, {"quantity": "the adiabatic ionisation energy, in eV", "methods_and_checks": ["Single points in PySCF, in a triple-zeta basis with diffuse functions (quadruple zeta for CCSD(T)), on ωB97X-D3(BJ) structures, with a shared spin–orbit shift and, unless the value is vertical, zero-point energy. A member may never have been made. Each ion has the lowest form that any start reached. Other isomers weren't searched for, and may lie lower. The check that follows covers only the members that are marked as within it. On 23 measured adiabatic ionisation energies of transition metals' compounds (small oxides, carbonyls, Cp compounds and three monofluorides), ωB97M-V is off by a mean of 0.22 eV (2.9%), which passes the limit of 5% that was set beforehand, as do its trends."], "members": [{"member": "RuMe2", "ωB97M-V": 7.39, "PBE0-D3(BJ)": 7.26, "r²SCAN-D4": 7.19, "B2GP-PLYP-D3(BJ)": 7.31, "CCSD(T)": 7.31}, {"member": "RuMeF", "ωB97M-V": 8.41, "PBE0-D3(BJ)": 8.39, "r²SCAN-D4": 8.25, "B2GP-PLYP-D3(BJ)": 8.5, "CCSD(T)": 8.54}, {"member": "RuF2", "ωB97M-V": 10.29, "PBE0-D3(BJ)": 10.31, "r²SCAN-D4": 10.21, "B2GP-PLYP-D3(BJ)": 10.4, "CCSD(T)": 10.49}], "agreement": {"margin": 0.05, "all methods": {"on_each_member's_sign": {"agree": 3, "disagree": 0}, "on_each_pair's_order": {"agree": 3, "disagree": 0}}, "PBE0-D3(BJ) against ωB97M-V": {"on_each_member's_sign": {"agree": 3, "disagree": 0}, "on_each_pair's_order": {"agree": 3, "disagree": 0}, "mean_difference": -0.0433, "mean_absolute_difference_as_percent_of_the_mean_size": 0.7, "mean_absolute_difference_in_changes_between_members_as_percent_of_their_mean_size": 5.2}, "r²SCAN-D4 against ωB97M-V": {"on_each_member's_sign": {"agree": 3, "disagree": 0}, "on_each_pair's_order": {"agree": 3, "disagree": 0}, "mean_difference": -0.147, "mean_absolute_difference_as_percent_of_the_mean_size": 1.7, "mean_absolute_difference_in_changes_between_members_as_percent_of_their_mean_size": 4.1}, "B2GP-PLYP-D3(BJ) against ωB97M-V": {"on_each_member's_sign": {"agree": 3, "disagree": 0}, "on_each_pair's_order": {"agree": 3, "disagree": 0}, "mean_difference": 0.04, "mean_absolute_difference_as_percent_of_the_mean_size": 1.1, "mean_absolute_difference_in_changes_between_members_as_percent_of_their_mean_size": 6.6}, "CCSD(T) against ωB97M-V": {"on_each_member's_sign": {"agree": 3, "disagree": 0}, "on_each_pair's_order": {"agree": 3, "disagree": 0}, "mean_difference": 0.0833, "mean_absolute_difference_as_percent_of_the_mean_size": 1.6, "mean_absolute_difference_in_changes_between_members_as_percent_of_their_mean_size": 9.7}}}, {"quantity": "the adiabatic electron affinity, in eV", "methods_and_checks": ["Single points in PySCF, in a triple-zeta basis with diffuse functions (quadruple zeta for CCSD(T)), on ωB97X-D3(BJ) structures, with a shared spin–orbit shift and, unless the value is vertical, zero-point energy. A member may never have been made. Each ion has the lowest form that any start reached. Other isomers weren't searched for, and may lie lower. The check that follows covers only the members that are marked as within it. On 36 measured adiabatic electron affinities of transition metals' compounds (mostly oxides and carbonyls, with only two halides), ωB97M-V is off by a mean of 0.20 eV (9.8%), which passes the limit of 12% that was set beforehand, as do its trends."], "members": [{"member": "RuMe2", "note": "The methods disagree on the spin of RuMe2⁻: the doublet is lower in r²SCAN-D4, by up to 0.07 eV. The relaxed RuMe2⁻ is taken as the quartet in every method.", "ωB97M-V": 1.04, "PBE0-D3(BJ)": 0.81, "r²SCAN-D4": 0.74, "B2GP-PLYP-D3(BJ)": 0.97, "CCSD(T)": 1.14}, {"member": "RuMeF", "note": "RuMeF⁻ keeps 1 imaginary mode, of up to 73i cm⁻¹, which pushing the atoms that way didn't remove.", "ωB97M-V": 1.86, "PBE0-D3(BJ)": 1.63, "r²SCAN-D4": 1.67, "B2GP-PLYP-D3(BJ)": 1.84, "CCSD(T)": 1.84}, {"member": "RuF2", "ωB97M-V": 2.02, "PBE0-D3(BJ)": 1.82, "r²SCAN-D4": 1.88, "B2GP-PLYP-D3(BJ)": 2.0, "CCSD(T)": 2.01}], "agreement": {"margin": 0.05, "all methods": {"on_each_member's_sign": {"agree": 3, "disagree": 0}, "on_each_pair's_order": {"agree": 3, "disagree": 0}}, "PBE0-D3(BJ) against ωB97M-V": {"on_each_member's_sign": {"agree": 3, "disagree": 0}, "on_each_pair's_order": {"agree": 3, "disagree": 0}, "mean_difference": -0.22, "mean_absolute_difference_as_percent_of_the_mean_size": 13.4, "mean_absolute_difference_in_changes_between_members_as_percent_of_their_mean_size": 3.1}, "r²SCAN-D4 against ωB97M-V": {"on_each_member's_sign": {"agree": 3, "disagree": 0}, "on_each_pair's_order": {"agree": 3, "disagree": 0}, "mean_difference": -0.21, "mean_absolute_difference_as_percent_of_the_mean_size": 12.8, "mean_absolute_difference_in_changes_between_members_as_percent_of_their_mean_size": 16.3}, "B2GP-PLYP-D3(BJ) against ωB97M-V": {"on_each_member's_sign": {"agree": 3, "disagree": 0}, "on_each_pair's_order": {"agree": 3, "disagree": 0}, "mean_difference": -0.0367, "mean_absolute_difference_as_percent_of_the_mean_size": 2.2, "mean_absolute_difference_in_changes_between_members_as_percent_of_their_mean_size": 5.1}, "CCSD(T) against ωB97M-V": {"on_each_member's_sign": {"agree": 3, "disagree": 0}, "on_each_pair's_order": {"agree": 3, "disagree": 0}, "mean_difference": 0.0233, "mean_absolute_difference_as_percent_of_the_mean_size": 2.6, "mean_absolute_difference_in_changes_between_members_as_percent_of_their_mean_size": 12.2}}}, {"quantity": "the peak of the total cross section for ionisation by electrons, in Å²", "methods_and_checks": ["The binary-encounter-Bethe (BEB) model, on PySCF's Hartree–Fock orbitals with its threshold moved to DFT's ionisation energy, or on G₀W₀'s levels from ωB97X-D3(BJ). Both have core potentials beyond Ne. On 1 measured peak cross section of a transition metal's compound, BEB on Hartree–Fock's levels is off by 0.30 Å² (2.0%), but that is too few to judge."], "members": [{"member": "RuMe2", "BEB on Hartree–Fock's levels": 12.9, "BEB on G₀W₀'s levels": 14.9}, {"member": "RuMeF", "BEB on Hartree–Fock's levels": 8.48, "BEB on G₀W₀'s levels": 10.3}, {"member": "RuF2", "BEB on Hartree–Fock's levels": 6.28, "BEB on G₀W₀'s levels": 7.77}], "agreement": {"BEB on G₀W₀'s levels against BEB on Hartree–Fock's levels": {"on_each_member's_sign": {"agree": 3, "disagree": 0}, "on_each_pair's_order": {"agree": 3, "disagree": 0}, "mean_difference": 1.77, "mean_absolute_difference_as_percent_of_the_mean_size": 19.2, "mean_absolute_difference_in_changes_between_members_as_percent_of_their_mean_size": 7.7}}}, {"quantity": "the mean static electronic polarisability, in Å³", "methods_and_checks": ["ωB97M-V without its VV10 term, in PySCF, with all electrons in x2c-TZVPPall and diffuse functions. The polarisability is the electronic part alone, from the dipole in small static fields. The check that follows covers only the members that are marked as within it. On 16 measured polarisabilities (of hydrides, halides, three metallocenes and OsO4), ωB97M-V is off by a mean of 0.31 Å³ (3.6%), which passes the limit of 6% that was set beforehand, as do its trends."], "members": [{"member": "RuMe2", "ωB97M-V": 10.8}, {"member": "RuMeF", "ωB97M-V": 7.54}, {"member": "RuF2", "ωB97M-V": 4.79}]}]}